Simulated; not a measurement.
{"material": "amorphous As₃₂Ge₃₂Se₃₆", "family": "selector and phase-change alloys", "design": {"base": "Se", "second": "Ge", "second_percent": 32, "third": "As", "third_percent": 32, "fourth": null, "fourth_percent": 0}, "nominal_atomic_percent": {"As": 32.0, "Ge": 32.0, "Se": 36.0}, "method": "One cell of this glass, which learned potentials quenched from the melt and DFT then relaxed. One cell's values scatter about the glass's. The melts were cooled under a load, which was chosen to bring six trial glasses near their measured densities. So fast a quench leaves more disorder than a real glass has, and the composition may really crystallise or unmix. VASP then calculated the cells in r²SCAN+rVV10 at one k-point, without spin. A cell counts as relaxed if no force is over 0.15 eV/Å. A learned potential proposes how the ions follow a strain or a field, and directions in which it slides are pinned. That can leave one cell's modulus a fifth too high. The moduli are Voigt's averages, an upper bound. Neighbours are counted within 0.4 Å of the sum of their covalent radii but not across four-membered rings, and their means are over the atoms. The mean bond length averages each kind of bond's median. The formation energy is from the elements' crystals and molecules, whose runs had their own cutoff and k-meshes, with no correction. The electrons' responses are plain r²SCAN's. The spectrum is of independent electrons on a finer mesh, with the empty bands raised by HSE06's shift. Tauc's line is fitted where α is 100,000 to 400,000 per cm. The index is at 1550 nm, from that spectrum alone. The index leaves out the defects' absorption, below the Tauc gap or under 0.25 eV in r²SCAN. A nearly gapless cell's index can be a fifth from the others'.", "check_against_measurements": {"summary": "Against measurements on chalcogenide films and glasses, this method's mean error, and its root-mean-square error in a change, were: density 3% low and 4% (32 cases, and 1 with no value); Young's modulus 14% low and 20% (32 cases); index 7% high and 11% (18 cases); dielectric constant κ 4% high and 24% (8 cases, and 2 with no value); Tauc gap 22% low and 29% (27 cases). Over amorphous materials of all sorts, they were 1% high and 2% for 50 bond lengths, and 1% high and 13% for 53 coordination numbers. Between like materials the Tauc gap did no better than predicting no change. There were too few cases to judge dielectric constant κ. No formation energy or thermal conductivity was compared.", "properties": {"density": {"bar": "met", "least_change_taken_as_resolved": "10%"}, "Young's modulus": {"bar": "missed, with an error in a change of 20%, against a bar of 13% and 44% for predicting no change", "least_change_taken_as_resolved": "22%"}, "refractive index": {"bar": "missed, with an error in a change of 11%, against a bar of 3.5% and 22% for predicting no change", "least_change_taken_as_resolved": "13%"}, "mean bond length": {"bar": "missed, with an error in a change of 2.7% among films, against a bar of 2% and 22% for predicting no change", "least_change_taken_as_resolved": "4%"}, "mean coordination number": {"bar": "missed, with an error in a change of 13% (15% among films), against a bar of 10% and 69% for predicting no change", "least_change_taken_as_resolved": "17%"}}, "failed": {"Tauc gap, between like materials": "an error in a change of 29%, against a bar of 9% and 24% for predicting no change"}}, "atoms_in_the_cell": {"As": 32, "Ge": 32, "Se": 36}, "density_g_per_cm3": 4.766, "youngs_modulus_gpa": 31.344, "mean_coordination": 2.96, "mean_bond_length_angstrom": 2.456, "formation_energy_ev_per_atom": -0.035, "static_dielectric_constant": 21.812, "refractive_index": 3.709, "tauc_gap_ev": 0.72, "bulk_modulus_gpa": 21.743, "shear_modulus_gpa": 12.441, "electronic_dielectric_constant": 11.849, "hse06_gap_between_levels_at_gamma_ev": 0.836, "failures": [], "structure_from_the_learned_potential": {"cubic_cell_side_angstrom": 13.84, "positions_angstrom": {"As": [[3.19, 2.388, 6.666], [13.37, 0.15, 0.838], [8.79, 5.149, 6.511], [3.116, 7.94, 1.645], [12.488, 9.379, 4.648], [1.463, 9.83, 5.928], [4.293, 2.599, 4.388], [10.038, 12.692, 4.703], [9.317, 10.583, 5.945], [5.604, 0.012, 1.433], [2.629, 1.046, 3.386], [6.224, 10.474, 1.123], [7.003, 11.075, 5.129], [7.291, 12.296, 8.444], [2.757, 2.107, 1.143], [4.421, 13.2, 3.461], [8.326, 8.205, 7.675], [0.299, 11.951, 11.83], [5.537, 9.082, 4.925], [11.529, 1.29, 11.031], [9.386, 0.81, 9.803], [10.074, 9.131, 4.043], [11.175, 1.365, 0.701], [2.933, 0.089, 13.532], [2.316, 6.976, 11.683], [10.586, 4.845, 8.207], [11.657, 2.847, 7.262], [10.122, 0.96, 7.391], [10.125, 11.235, 2.658], [0.703, 0.485, 12.49], [10.904, 6.962, 0.62], [1.723, 7.658, 4.781]], "Ge": [[12.992, 2.075, 9.191], [0.55, 9.059, 8.118], [1.213, 11.319, 9.357], [7.081, 6.039, 8.106], [12.545, 11.816, 13.833], [5.248, 2.525, 1.401], [0.741, 6.102, 6.417], [12.428, 3.702, 3.428], [7.715, 11.459, 2.818], [3.653, 10.776, 10.124], [7.782, 0.85, 12.234], [3.922, 8.061, 13.177], [12.095, 5.967, 6.502], [10.876, 6.472, 12.019], [9.096, 8.026, 10.016], [3.852, 10.117, 6.46], [2.759, 3.561, 11.048], [7.168, 8.18, 1.047], [1.398, 9.795, 0.288], [4.92, 3.829, 7.691], [4.943, 5.752, 1.541], [1.745, 4.024, 5.619], [3.968, 1.552, 11.844], [5.454, 12.557, 10.023], [4.477, 9.706, 2.696], [6.943, 9.901, 8.765], [11.979, 12.697, 10.839], [9.086, 13.617, 0.424], [11.561, 3.796, 0.104], [6.817, 2.113, 7.692], [6.116, 13.28, 6.439], [12.007, 13.25, 7.467]], "Se": [[12.944, 9.991, 1.393], [4.352, 4.83, 9.856], [2.307, 4.918, 12.951], [9.32, 8.741, 0.247], [12.37, 12.509, 5.251], [0.278, 0.257, 8.147], [12.194, 4.482, 11.768], [5.935, 2.627, 12.754], [11.414, 11.431, 8.907], [11.429, 8.26, 10.535], [4.596, 9.038, 8.651], [3.768, 12.439, 6.893], [7.694, 9.659, 11.018], [4.279, 0.756, 9.649], [12.058, 8.453, 6.935], [1.415, 6.863, 8.528], [8.238, 2.914, 9.576], [6.915, 6.679, 2.828], [3.144, 4.618, 3.731], [5.233, 5.895, 6.511], [10.507, 11.813, 12.55], [2.88, 11.461, 2.788], [4.153, 10.307, 12.445], [0.431, 8.056, 12.661], [0.936, 3.636, 9.427], [8.706, 5.977, 11.159], [10.841, 1.905, 2.991], [13.469, 4.337, 1.399], [11.016, 5.392, 4.387], [9.625, 4.934, 0.928], [0.123, 2.503, 4.766], [13.583, 7.594, 3.425], [8.036, 3.06, 5.772], [6.47, 12.686, 12.2], [6.019, 6.88, 13.151], [7.645, 0.067, 2.744]]}}, "structure_relaxed_by_dft": {"cubic_cell_side_angstrom": 13.813, "positions_angstrom": {"As": [[3.179, 2.42, 6.735], [13.319, 0.246, 0.882], [8.691, 5.193, 6.562], [3.028, 7.954, 1.542], [12.367, 9.25, 4.675], [1.439, 9.801, 5.898], [4.336, 2.53, 4.487], [10.073, 12.626, 4.547], [9.265, 10.63, 5.942], [5.55, 13.758, 1.463], [2.625, 1.018, 3.461], [6.193, 10.446, 1.06], [6.934, 11.031, 5.083], [7.29, 12.301, 8.398], [2.783, 2.175, 1.252], [4.403, 13.129, 3.514], [8.344, 8.188, 7.666], [0.331, 12.045, 11.789], [5.492, 9.023, 4.875], [11.473, 1.285, 10.945], [9.36, 0.825, 9.72], [9.928, 9.001, 4.13], [11.12, 1.401, 0.715], [2.896, 0.166, 13.604], [2.22, 6.925, 11.641], [10.372, 4.652, 8.314], [11.591, 2.849, 7.178], [10.083, 0.951, 7.246], [10.103, 11.015, 2.625], [0.693, 0.607, 12.519], [10.931, 6.955, 0.663], [1.689, 7.66, 4.721]], "Ge": [[12.954, 2.085, 9.104], [0.511, 9.001, 8.101], [1.171, 11.335, 9.295], [7.007, 6.067, 8.281], [12.595, 11.839, 13.795], [5.301, 2.488, 1.44], [0.739, 6.092, 6.365], [12.413, 3.767, 3.436], [7.699, 11.374, 2.769], [3.66, 10.843, 10.047], [7.913, 0.892, 12.24], [3.892, 8.018, 13.072], [12.072, 5.87, 6.63], [10.967, 6.528, 12.008], [9.134, 8.068, 10.004], [3.82, 10.01, 6.45], [2.717, 3.529, 11.045], [7.134, 8.121, 0.992], [1.47, 9.843, 0.282], [4.914, 3.86, 7.75], [4.966, 5.652, 1.495], [1.787, 4.039, 5.596], [3.958, 1.569, 11.881], [5.492, 12.591, 10.021], [4.433, 9.676, 2.624], [6.958, 9.898, 8.726], [11.95, 12.679, 10.775], [9.187, 13.482, 0.444], [11.602, 3.803, 0.067], [6.826, 2.13, 7.704], [6.053, 13.204, 6.371], [11.978, 13.204, 7.354]], "Se": [[12.959, 10.037, 1.402], [4.323, 4.848, 9.903], [2.235, 4.881, 12.95], [9.316, 8.722, 0.294], [12.387, 12.358, 5.179], [0.28, 0.239, 8.065], [12.283, 4.525, 11.72], [5.917, 2.67, 12.779], [11.37, 11.411, 8.843], [11.462, 8.372, 10.576], [4.595, 9.009, 8.667], [3.746, 12.34, 6.852], [7.669, 9.658, 10.995], [4.154, 0.727, 9.678], [12.012, 8.398, 7.005], [1.457, 6.85, 8.482], [8.337, 3.015, 9.518], [6.905, 6.592, 2.768], [3.271, 4.593, 3.746], [5.253, 5.894, 6.53], [10.537, 11.793, 12.527], [2.837, 11.429, 2.789], [4.123, 10.287, 12.379], [0.408, 8.097, 12.656], [0.943, 3.623, 9.372], [8.784, 6.03, 11.198], [10.785, 1.987, 3.002], [13.477, 4.388, 1.399], [10.949, 5.322, 4.498], [9.622, 4.929, 0.856], [0.166, 2.51, 4.71], [13.49, 7.513, 3.407], [7.941, 3.101, 5.727], [6.544, 12.708, 12.144], [5.997, 6.827, 13.045], [7.629, 0.012, 2.705]]}}, "run_times": ["melt and quench on a learned NEP in LAMMPS, and an anneal on PET-MAD-S 1.6, 6 runs (100 atoms): 907 to 1,303 s each on 4 vCPUs (AMD EPYC).", "r²SCAN+rVV10 relaxation in VASP, 6 runs (100 atoms): 483 to 2,891 s each on 16 vCPUs (AMD EPYC, Intel Xeon).", "r²SCAN response to a field in VASP, with no result: 60 s on 16 vCPUs (Intel Xeon).", "r²SCAN+rVV10 elastic constants in VASP, 6 runs (100 atoms): 678 to 1,412 s each on 16 vCPUs (AMD EPYC, Intel Xeon).", "HSE06 levels in VASP, 4 runs (100 atoms): 113 to 222 s each on 16 vCPUs (AMD EPYC, Intel Xeon).", "r²SCAN optical spectrum in VASP, 4 runs (100 atoms): 485 to 681 s each on 16 vCPUs (AMD EPYC, Intel Xeon).", "r²SCAN response to a field in VASP, 3 runs (100 atoms): 2,149 to 2,646 s each on 16 vCPUs (AMD EPYC, Intel Xeon).", "r²SCAN+rVV10 force constants in VASP, 3 runs (100 atoms): 454 to 637 s each on 16 vCPUs (AMD EPYC, Intel Xeon)."]}